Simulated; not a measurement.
{"formula": "Al19CrO30", "space_group": "P1", "property": "relaxed structure and formation energy", "method": {"name": "r²SCAN+U (U = 1 eV on Cr)", "program": "dft", "known_error": "On oxides and halides with a U in our tests, it missed measured formation enthalpies by 0.03 eV per atom and volumes by 1% on average. Its competing phases and elements may have used one too. Put on one zero, their energies agreed within 0.13 meV per atom in nine of ten, but about one magnetic run in fifty ended in another state."}, "notes": ["A learned potential took the relaxation's first steps, and DFT finished it. No distortion of lower symmetry was looked for, except any that an order of spins or orbitals brings, so the crystal may be unstable against one.", "The hull is built from a list of measured and predicted phases of these elements, in the same method. Most of those were relaxed by a learned potential and then loosely by DFT, which in a few left the potential's cell as it was.", "The energies of the metals with a U, and of O₂, F₂ and Cl₂, each have a shift that is fitted to measured formation enthalpies.", "A label such as Al1 counts that element's sites, in the structure's order.", "The formation energy is relative to fcc Al, Cr's fitted energy and O₂'s fitted energy.", "Our list of phases has no other structure of this formula, so none was compared.", "The relaxed crystal is itself among the listed phases, one from the Materials Project.", "In our tests on oxides, the gap in r²SCAN with a U missed measured ones by 0.5 eV on average, and was about as often too wide as too narrow.", "r²SCAN+U can choose the wrong magnetic order, or give one to a crystal that really has none."], "caution": "Some of these results are doubtful; see the notes after them.", "values": {"formation_energy_eV_per_atom": -3.341, "energy_above_hull_meV_per_atom": 5, "band_gap_eV": 4.14, "density_g_per_cm3": 4.05, "volume_Å3_per_atom": 8.56, "magnetic_order": "ferromagnetic", "kind_of_order_is_decided_in_this_method": false, "net_moment_μB_per_formula_unit": 3.0, "dimensions_of_bonding": 3, "is_polar": true, "nearest_neighbours_Å": {"Al–O": 1.83, "Cr–O": 1.95}, "neighbours": {"Al1, Al2, Al3, Al4, Al5, Al6, Al7, Al8, Al9, Al10, Al11, Al12, Al13, Al14, Al15, Al16, Al17, Al18 and Al19": "6 O at 1.83 to 2.01 Å [AlO₆ octahedron, angles 78 to 104°]", "Cr": "6 O (3 at 1.95 and 3 at 2.00 Å) [CrO₆ octahedron, angles 80 to 102°]", "O1, O2, O3, O4, O5, O7, O10, O12, O13, O14, O15, O16, O17, O18, O19, O20, O21, O22, O24, O26, O27, O28, O29 and O30": "4 Al at 1.85 to 1.98 Å", "O6, O8, O9, O11, O23 and O25": "3 Al at 1.83 to 2.01 Å and 1 Cr at 1.95 to 2.00 Å"}, "shortest_distances_of_other_pairs_Å": {"Al–Cr": 2.64, "Al–Al": 2.64}, "lowest_mixture_of_other_formulas": [{"formula": "Al2O3", "space_group": "R-3c", "share_of_atoms": 0.95, "formation_energy_eV_per_atom": -3.397, "structure_is_from": "the Materials Project"}, {"formula": "Cr2O3", "space_group": "R-3c", "share_of_atoms": 0.05, "formation_energy_eV_per_atom": -2.375, "structure_is_from": "the Materials Project"}], "energy_above_that_mixture_meV_per_atom": 5}, "structure": {"cell": {"a": 4.771, "b": 5.141, "c": 19.774, "alpha": 85.64, "beta": 89.98, "gamma": 62.36}, "sites": [["Al", "1a", 0, 0, 0], ["Al", "1a", 0.0115, 0.9723, 0.857], ["Al", "1a", 0.0989, 0.7982, 0.2991], ["Al", "1a", 0.1137, 0.7684, 0.1588], ["Al", "1a", 0.1986, 0.598, 0.5979], ["Al", "1a", 0.2134, 0.5687, 0.4576], ["Al", "1a", 0.3126, 0.3681, 0.7563], ["Al", "1a", 0.3985, 0.1983, 0.1996], ["Al", "1a", 0.4147, 0.1693, 0.0596], ["Al", "1a", 0.4987, 0.9982, 0.4982], ["Al", "1a", 0.5133, 0.9687, 0.358], ["Al", "1a", 0.598, 0.8002, 0.7969], ["Al", "1a", 0.6133, 0.7686, 0.6566], ["Al", "1a", 0.6987, 0.5982, 0.0997], ["Al", "1a", 0.716, 0.5701, 0.9592], ["Al", "1a", 0.7986, 0.3982, 0.3987], ["Al", "1a", 0.8136, 0.3687, 0.2584], ["Al", "1a", 0.8985, 0.1979, 0.6976], ["Al", "1a", 0.9132, 0.1686, 0.5572], ["Cr", "1a", 0.2967, 0.4056, 0.8981], ["O", "1a", 0.0496, 0.2835, 0.478], ["O", "1a", 0.0724, 0.5447, 0.2403], ["O", "1a", 0.0786, 0.1446, 0.3398], ["O", "1a", 0.1331, 0.4225, 0.1184], ["O", "1a", 0.14, 0.022, 0.2178], ["O", "1a", 0.1581, 0.285, 0.9822], ["O", "1a", 0.2508, 0.8826, 0.0796], ["O", "1a", 0.2702, 0.1395, 0.8358], ["O", "1a", 0.2829, 0.7521, 0.9401], ["O", "1a", 0.3335, 0.0226, 0.715], ["O", "1a", 0.3384, 0.6253, 0.8142], ["O", "1a", 0.3621, 0.8833, 0.5774], ["O", "1a", 0.45, 0.483, 0.6772], ["O", "1a", 0.4723, 0.7446, 0.4394], ["O", "1a", 0.4785, 0.3444, 0.539], ["O", "1a", 0.5336, 0.6222, 0.3173], ["O", "1a", 0.5397, 0.2222, 0.4169], ["O", "1a", 0.5626, 0.4833, 0.1791], ["O", "1a", 0.6498, 0.0835, 0.2788], ["O", "1a", 0.6699, 0.3468, 0.0406], ["O", "1a", 0.6788, 0.945, 0.1405], ["O", "1a", 0.7408, 0.8243, 0.0179], ["O", "1a", 0.7509, 0.2208, 0.9178], ["O", "1a", 0.7611, 0.0844, 0.7772], ["O", "1a", 0.84, 0.6934, 0.8781], ["O", "1a", 0.8725, 0.9444, 0.6387], ["O", "1a", 0.878, 0.5453, 0.7384], ["O", "1a", 0.9334, 0.8222, 0.5165], ["O", "1a", 0.9393, 0.4225, 0.6161], ["O", "1a", 0.9622, 0.6835, 0.3784]], "relaxed_in": "r²SCAN+U (U = 1 eV on Cr)", "before_relaxation": {"source": "a calculated one from the Materials Project", "space_group": "P1", "cell": {"a": 4.82, "b": 5.191, "c": 19.975, "alpha": 85.62, "beta": 89.99, "gamma": 62.35}, "sites": [["Al", "1a", 0, 0, 0], ["Al", "1a", 0.012, 0.9735, 0.857], ["Al", "1a", 0.0995, 0.7999, 0.2988], ["Al", "1a", 0.1132, 0.7713, 0.1583], ["Al", "1a", 0.1994, 0.5999, 0.5983], ["Al", "1a", 0.213, 0.5723, 0.4577], ["Al", "1a", 0.3129, 0.3703, 0.7564], ["Al", "1a", 0.3992, 0.1997, 0.1991], ["Al", "1a", 0.4139, 0.1711, 0.0594], ["Al", "1a", 0.4993, 1, 0.4985], ["Al", "1a", 0.5132, 0.9722, 0.3578], ["Al", "1a", 0.5984, 0.8011, 0.7971], ["Al", "1a", 0.6135, 0.7717, 0.6569], ["Al", "1a", 0.6992, 0.599, 0.0993], ["Al", "1a", 0.7154, 0.5712, 0.9591], ["Al", "1a", 0.7994, 0.3999, 0.3986], ["Al", "1a", 0.8133, 0.3721, 0.2579], ["Al", "1a", 0.8993, 0.1995, 0.6981], ["Al", "1a", 0.9131, 0.1722, 0.5575], ["Cr", "1a", 0.2972, 0.405, 0.8983], ["O", "1a", 0.05, 0.2862, 0.4782], ["O", "1a", 0.0725, 0.5473, 0.2398], ["O", "1a", 0.0788, 0.1472, 0.3395], ["O", "1a", 0.133, 0.4244, 0.1179], ["O", "1a", 0.14, 0.0244, 0.2173], ["O", "1a", 0.1564, 0.2853, 0.9824], ["O", "1a", 0.2508, 0.8839, 0.0792], ["O", "1a", 0.2709, 0.1388, 0.8356], ["O", "1a", 0.283, 0.7539, 0.9401], ["O", "1a", 0.3341, 0.0247, 0.7154], ["O", "1a", 0.3383, 0.6275, 0.8141], ["O", "1a", 0.3622, 0.8859, 0.5779], ["O", "1a", 0.4506, 0.4853, 0.6777], ["O", "1a", 0.4725, 0.7473, 0.4394], ["O", "1a", 0.4787, 0.3472, 0.5394], ["O", "1a", 0.534, 0.6247, 0.3171], ["O", "1a", 0.5399, 0.2248, 0.417], ["O", "1a", 0.5626, 0.4852, 0.1786], ["O", "1a", 0.6502, 0.0859, 0.2784], ["O", "1a", 0.6694, 0.3478, 0.0401], ["O", "1a", 0.6786, 0.947, 0.1399], ["O", "1a", 0.7404, 0.8251, 0.0175], ["O", "1a", 0.7534, 0.2205, 0.9179], ["O", "1a", 0.7613, 0.0861, 0.7776], ["O", "1a", 0.8387, 0.6953, 0.8781], ["O", "1a", 0.873, 0.9468, 0.6392], ["O", "1a", 0.8786, 0.547, 0.7389], ["O", "1a", 0.9337, 0.8248, 0.5169], ["O", "1a", 0.9396, 0.4251, 0.6167], ["O", "1a", 0.9624, 0.686, 0.3783]]}}, "notes_on_the_results": {"notes": ["Another state ties with parallel spins, which are shown by convention.", "The lowest orders that were compared lie within 1 meV per magnetic atom of each other, so in this method the crystal would order only below about 10 K, if at all, unless other pairs of spins couple more strongly.", "Through its 6 O, each Al shares faces with 0 to 1 Al and 0 to 1 Cr, edges with 1 to 3 Al and 0 to 2 Cr, and corners with 6 to 9 Al (Al–O–Al 120 to 136°) and 0 to 3 Cr. Through its 6 O, Cr shares a face with 1 Al, edges with 3 Al, and corners with 9 Al.", "The magnetic order is undecided, since the lowest states are too close to rank with confidence.", "The gap depends on the order: in r²SCAN+U and on the same k-points, another state, with opposed spins and no net moment, has a gap that is 0.10 eV wider.", "Occupations of the d shells' natural orbitals, out of 1 for each spin, with U = 1 eV on Cr: Cr, majority 0.99 × 3, 0.31 × 2 and minority 0.24 × 2, 0.09, 0.08 × 2.", "Whether the band gap is direct is left open, since the calculated cell is nearly 5 copies of a smaller one, whose bands it folds together."]}, "run_times": {"relaxation_and_ground_state": ["The learned potential PET-OMat, first guess at the structure, which DFT may not use (50 atoms): 17 s on 4 vCPUs (AMD EPYC).", "r²SCAN+U single point, 18 runs: from 18 s (50 atoms, 30 k-points, light settings) to 2.4 min (100 atoms, 48 k-points, spin-polarised) on 16 vCPUs (AMD EPYC), summing to 13 min.", "r²SCAN+U relaxation (50 atoms, 30 k-points, spin-polarised, 5 steps): 64 s on 16 vCPUs (AMD EPYC).", "r²SCAN+U single point with band energies, 3 runs (50 atoms, 96 k-points, spin-polarised): from 89 s (bands at 15 k-points) to 3.2 min (bands at 101 k-points) on 16 vCPUs (AMD EPYC), summing to 6.8 min.", "Together these used 5.5 vCPU-hours."]}}